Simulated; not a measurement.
{"formula": "CsSmSiS4", "space_group": "P2_12_12_1", "property": "lattice thermal conductivity", "of": {"temperature_K": 600}, "method": {"name": "the phonons' Boltzmann equation with three-phonon, four-phonon and isotope scattering, and wave-like tunnelling between branches, on forces from r²SCAN+rVV10", "program": "Our DFT code, phono3py 4.13 and FourPhonon 1.3, with our own scripts for the force constants", "known_error": "In our test of r²SCAN near 300 K on 7 crystals with such strongly damped phonons, it was typically a factor of 1.4 from the measured value, and mostly too low."}, "notes": ["The conductivity is a mean over directions, for the perfect lattice as it is at 0 K, whether or not that survives to this temperature.", "The force constants were fitted to the forces in 70 randomly displaced supercells, with Born charges found by perturbation theory in our DFT code with r²SCAN.", "The strongest bonds set the cubic forces' share, which says little of a loosely held atom.", "The carriers' medians are weighted by the heat that each mode carries, and that of the free path needn't be the product of the other two. These medians follow whichever modes still carry the heat, so more scattering can raise them.", "The carriers' speed along a direction is only its part that way, and the figures that name no direction are of the mean.", "Branches are counted from the lowest at each wavevector.", "The phonons' mesh has 189 wavevectors, and a listed mode's share of the heat is that of all its equivalent wavevectors together. The modes nearest Γ also stand for the longer waves that the mesh misses, so their shares, and those of the lowest frequencies, depend on the mesh. The four-phonon rates are sampled at random, so the lifetime and share of a mode that is scattered mostly that way can be far off.", "Tunnelling between branches is in the conductivity, and is left out of the shares of the heat and of the medians.", "The 4f levels of Sm, which scatter phonons and hold heat in a real crystal, are left out.", "An element's sites are numbered in the order in which the structure lists them.", "Wavevectors q are in the reciprocal axes of the conventional cell.", "Our tests of these vibrations against measurement had no crystal with a partly filled 4f shell in the core.", "The remaining notes are on the crystal's structure and ground state.", "Sm is calculated as trivalent, with its 4f electrons held in the core, so their moment and levels are left out. Its PAW file is pslibrary's, regenerated with an added f projector that was set by agreement with VASP.", "Sm's empty 4f level may really lie below the conduction band, and narrow the gap.", "The gap in r²SCAN+rVV10 is usually too narrow, unless a real 4f level lies inside it."], "caution": "Some of these results are doubtful; see the notes after them.", "values": {"conductivity_W_per_m_K": 0.56, "conductivity_by_axis_W_per_m_K": {"a": 0.54, "b": 0.81, "c": 0.32}, "isotopically_pure_conductivity_W_per_m_K": 0.56, "conductivity_in_100_nm_grains_W_per_m_K": 0.51, "conductivity_by_axis_within_one_100_nm_grain_W_per_m_K": {"a": 0.5, "b": 0.73, "c": 0.29}, "frequency_below_which_heat_is_carried_in_100_nm_grains_cm-1": {"50%": 40, "90%": 170}, "percent_of_heat_by_the_lowest_three_branches_in_100_nm_grains": 33, "lattice_thermal_diffusivity_mm2_per_s": 0.37, "isochoric_heat_capacity_MJ_per_m3_K": 1.49, "heat_carriers": {"median_free_path_nm": 6.1, "median_speed_km_per_s": 1.6, "median_lifetime_ps": 4.0, "percent_of_heat_capacity_that_carries_half_the_heat": 1.1}, "heat_carriers_along_the_best_direction": {"median_speed_km_per_s": 1.2, "median_lifetime_ps": 3.7, "percent_of_heat_capacity_that_carries_half_the_heat": 0.99}, "heat_carriers_along_the_worst_direction": {"median_speed_km_per_s": 1.2, "median_lifetime_ps": 6.9, "percent_of_heat_capacity_that_carries_half_the_heat": 0.21}, "frequency_below_which_heat_is_carried_cm-1": {"50%": 35, "90%": 150}, "percent_of_heat_by_frequency_cm-1": {"0 to 50": 68, "50 to 100": 19, "100 to 150": 3, "150 to 200": 3, "200 to 250": 1, "250 to 300": 2, "over 300": 3}, "percent_of_heat_by_branch": {"1": 13, "2": 17, "3": 6, "4": 9, "5": 13, "6": 5, "7 to 84": 37}, "modes_that_carry_the_most_heat": [{"branch": 4, "at": "q = (0, 1/7, 0)", "equivalent_wavevectors": 2, "frequency_cm-1": 28, "speed_km_per_s": 3.5, "lifetime_ps": 10, "percent_of_heat": 3.8}, {"branch": 5, "at": "q = (0, 1/7, 1/3)", "equivalent_wavevectors": 4, "frequency_cm-1": 33, "speed_km_per_s": 3.0, "lifetime_ps": 8.1, "percent_of_heat": 3.3}, {"branch": 1, "at": "q = (0, 1/7, 0)", "equivalent_wavevectors": 2, "frequency_cm-1": 13, "speed_km_per_s": 2.0, "lifetime_ps": 20, "percent_of_heat": 2.4}, {"branch": 2, "at": "q = (1/9, 1/7, 1/3)", "equivalent_wavevectors": 8, "frequency_cm-1": 23, "speed_km_per_s": 2.0, "lifetime_ps": 6.9, "percent_of_heat": 2.2}, {"branch": 2, "at": "q = (0, 1/7, 1/3)", "equivalent_wavevectors": 4, "frequency_cm-1": 22, "speed_km_per_s": 2.1, "lifetime_ps": 11, "percent_of_heat": 2.2}, {"branch": 2, "at": "q = (1/9, 0, 0)", "equivalent_wavevectors": 2, "frequency_cm-1": 12, "speed_km_per_s": 2.0, "lifetime_ps": 24, "percent_of_heat": 2.1}, {"branch": 2, "at": "q = (1/9, 0, 1/3)", "equivalent_wavevectors": 4, "frequency_cm-1": 18, "speed_km_per_s": 1.9, "lifetime_ps": 14, "percent_of_heat": 2.1}, {"branch": 2, "at": "q = (0, 0, 1/3)", "equivalent_wavevectors": 2, "frequency_cm-1": 11, "speed_km_per_s": 1.7, "lifetime_ps": 27, "percent_of_heat": 2.0}], "heat_capacity_weighted_anharmonic_linewidth_percent_of_frequency": 4.5, "cubic_forces_at_classical_thermal_displacements_percent_of_harmonic": 25, "four_phonon_percent_of_heat_carrying_phonons_scattering": 17, "tunnelling_percent_of_conductivity": 25}, "structure": {"cell": {"a": 6.378, "b": 6.708, "c": 17.629}, "sites": [["Cs", "4a", -0.0032, 0.0098, 0.0325], ["Sm", "4a", 0.2069, 0.5164, 0.728], ["Si", "4a", 0.2109, 0.0182, 0.3353], ["S", "4a", 0.0517, 0.5147, 0.0933], ["S", "4a", 0.0698, 0.7489, 0.8564], ["S", "4a", 0.1061, 0.246, 0.8482], ["S", "4a", 0.1181, 0.0651, 0.221]], "relaxed_in": "r²SCAN+rVV10", "starting_structure": "a measured one from the Crystallography Open Database"}, "ground_state": {"method": "r²SCAN+rVV10", "program": "our DFT code", "energy_above_hull_meV_per_atom": 0, "magnetic_order_without_4f_moments": "none"}, "notes_on_the_results": {"notes": ["The conductivity would be 18% higher without four-phonon scattering, and 1% lower in the relaxation-time approximation.", "Our own correction for the longest sound waves, which phono3py's mesh samples poorly, gives 11% of the conductivity.", "The grains' walls are taken to scatter every phonon. The conductivity in grains includes 0.14 W/(m K) of tunnelling, which was calculated again with the walls' scattering added to the modes' widths. The values by axis within one grain include tunnelling.", "Tunnelling isn't calculated again for the mean values without four-phonon scattering and with one isotope of each element, but is held at 0.14 W/(m K).", "By the fitted force constants, the lowest optical mode at Γ is 21 cm⁻¹, moving the atoms mostly along a, with 51% of its kinetic energy on Sm and 40% on S (10% on S4 and 10% on S1); and the lowest mode of the waves that double the cell, at q = (0, 0, 1/2), is 13 cm⁻¹, moving the atoms mostly along a, with 37% of its kinetic energy on Sm, 31% on S and 25% on Cs. Under 40 cm⁻¹ the fit can be off by tens of cm⁻¹, and can hide a weak instability. A mode can be low because its atoms are heavy, so these shares needn't show which atom is held most loosely.", "At 600 K its phonons are strongly damped. Heat then also shifts their frequencies, which is left out, and can change the value by a third or more.", "A separate calculation of its harmonic spectrum, by frozen waves, found no imaginary mode at its own wavevectors."]}, "run_times": {"this_property": ["Drawing of randomly displaced supercells: 3 s on 4 vCPUs (AMD EPYC).", "Our DFT code, r²SCAN+rVV10 single point, 74 runs: from 13 s (84 atoms, 3 k-points) to 80 s (140 atoms, 8 k-points) on 16 vCPUs (AMD EPYC), summing to 35 min.", "Our DFT code, r²SCAN DFPT permittivity and Born charges with their ground state (28 atoms, 12 k-points, 72-point k-mesh for the field's response in a reduced basis): 62 s on one H100 GPU.", "phono3py and FourPhonon, phonon Boltzmann transport with three-phonon scattering and randomly sampled four-phonon processes, after a fit of force constants to given forces (28 atoms, 189 three-phonon q-points): 8.3 min on 16 vCPUs (Intel Xeon).", "Together these used 12 vCPU-hours and 62 s of an H100."]}}